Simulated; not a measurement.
{"formula": "YMg11Au", "space_group": "C2/m", "property": "Bader charges", "method": {"name": "r²SCAN, with Bader's analysis of the density", "program": "our DFT code", "known_error": "In our tests on over 100 crystals, our DFT code's and VASP's mean charges of an element differed by 0.01 e in the median, and by about 0.3 e at most, in perchlorates, where our DFT code's match a calculation with all the electrons."}, "notes": ["Sites are numbered by element in the order of the structure's list, and are given only where an element's atoms differ by 0.05 e or more.", "A Bader charge is not an oxidation state: in a salt it's usually smaller, and in an alloy it also counts how the atoms share the space.", "Our own script averages the atoms' charges, and gives any maximum of the density on a bond between two like atoms of a non-metal or metalloid to those atoms.", "Electrons between the atoms, as in an electride, count as an atom's unless the density has a maximum there.", "The values leave out spin–orbit coupling."], "structure": {"cell": {"a": 5.712, "b": 14.323, "c": 7.604, "beta": 110.92}, "sites": [["Y", "2a", 0, 0, 0], ["Mg", "2c", 0, 0, 0.5], ["Mg", "4e", 0.25, 0.25, 0], ["Mg", "8j", 0.0988, 0.3972, 0.2162], ["Mg", "8j", 0.1848, 0.1703, 0.3573], ["Au", "2d", 0, 0.5, 0.5]], "relaxed_in": "r²SCAN", "starting_structure": "a calculated one from the Alexandria database"}, "values": {"mean_charges_e": {"Y": 1.35, "Mg": 0.8, "Au": -5.83}, "charges_of_unlike_sites_e": {"Mg1": 0.98, "Mg2": 0.61, "Mg3": 0.89, "Mg4": 0.77}, "mean_basin_volumes_Å3": {"Y": 22.5, "Mg": 14.2, "Au": 70.2}, "electrons_outside_the_atoms_per_formula_unit": 4.35}, "ground_state": {"method": "r²SCAN", "program": "our DFT code", "energy_above_hull_meV_per_atom": 26, "magnetic_order": "none"}, "notes_on_the_results": {"notes": ["The density has maxima away from the nuclei, whose 4.35 electrons per formula unit belong to no atom.", "The basins leave out 14% of the cell, where the density is under 0.001 electrons per bohr³ or belongs to no atom."]}, "run_times": {"this_property": ["Our DFT code, r²SCAN single point with Bader charges (13 atoms, 375 k-points): 32 s on 16 vCPUs (AMD EPYC)."]}}